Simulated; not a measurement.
{"formula": "RbNp(AsO4)2", "space_group": "R-3", "property": "magnetic ground state among collinear orders", "method": {"name": "r²SCAN", "program": "dft", "known_error": "On compounds of Ce, Yb and the actinides in our tests, it told rightly whether a magnet has a net moment or is an antiferromagnet in 29 of 41, and gave moments to 30 of 43 that have no magnetic order."}, "notes": ["The moments are spins alone, and a site's is that within a sphere whose radius is about 0.4 of its atom's shortest bond.", "A label such as O2 counts that element's sites, in the structure's order.", "The values with spin–orbit coupling rest on a further run, with no atom moved and the spins started along c. All the others leave it out. A small change in an actinide's spin doesn't show that the coupling matters little.", "A partly filled 5f shell has several states in r²SCAN, and a calculation can end in one that is up to 0.1 eV per atom above the lowest, with another gap and another ranking of the magnetic orders.", "The moments on neptunium are the spins alone, without the orbital moment, which opposes the spin and is usually as large or larger. The real moments on neptunium, and their order, may be quite different, or they may vanish.", "r²SCAN puts the filled 5f levels of neptunium too high and the empty ones too low, so the real gap may be much wider than r²SCAN's, as it was by 1.5 to 2 eV in our tests of three dioxides.", "With spin–orbit coupling a gap in r²SCAN is usually too narrow, so it needn't be nearer the real one than the gap without."], "caution": "Some of these results are doubtful; see the notes after them.", "structure": {"cell": {"a": 5.184, "c": 27.044}, "sites": [["Rb", "3a", 0, 0, 0], ["Np", "3b", 0, 0, 0.5], ["As", "6c", 0, 0, 0.2393], ["O", "6c", 0, 0, 0.2995], ["O", "18f", 0.0174, 0.3773, 0.8807]], "relaxed_in": "r²SCAN", "starting_structure": "a calculated one from the Alexandria database"}, "values": {"magnetic_order": "ferromagnetic", "kind_of_order_is_decided_in_this_method": false, "net_moment_μB_per_formula_unit": 2.0, "magnetisation_T": 0.11, "site_moments_μB": {"Np": 1.85, "O2": -0.03}, "with_spin_orbit": {"sizes_of_spin_moments_μB": {"Np": 1.73}, "net_spin_moment_μB_per_formula_unit": 1.9}, "without_it_on_the_same_k_points": {"sizes_of_spin_moments_μB": {"Np": 1.85}, "net_spin_moment_μB_per_formula_unit": 2.0}, "list_of_orders": [{"order": "parallel spins", "energy_meV_per_magnetic_atom": 0}, {"order": "spins opposed in none of the Np–Np pairs at 5.18 Å and all at 9.50 Å", "energy_meV_per_magnetic_atom": 0.0}, {"order": "spins opposed in 2/3 of the Np–Np pairs at 5.18 Å and 2/3 at 9.50 Å", "energy_meV_per_magnetic_atom": 1.5}, {"order": "spins opposed in 2/3 of the Np–Np pairs at 5.18 Å and 1/3 at 9.50 Å", "energy_meV_per_magnetic_atom": 1.5}]}, "ground_state": {"method": "r²SCAN", "program": "dft", "energy_above_hull_meV_per_atom": 11}, "notes_on_the_results": {"notes": ["By their coarse meshes of k-points, the list's energies can be several meV off.", "The magnetic order is undecided, since the lowest states are too close to rank with confidence. One of them has opposed spins and no net moment, and the values are for another.", "This is the lowest state found from six collinear starts. The list's distances and energies, per Np, are from rougher runs with fewer k-points, on the structure relaxed from parallel spins. With the full k-points, and relaxed only where that promised a gain, the best other state lies within 0.1 meV per Np of it. In the rougher runs, an opposed order at +1.5 meV per Np has a gap in r²SCAN that is 0.07 eV wider than parallel spins'. The list leaves out further states, from +1.5 up.", "A run with spin–orbit coupling can settle in several states, so it was started both afresh and from the saved density of a run without the coupling. The start from the density gives the values with the coupling, since it ended 224 meV per Np atom below the fresh start, which had a gap of 0.13 eV. These starts can't rule out a still lower state. Each run that read the density was on the DFT code, and its time includes a repeat of the run that saved it."]}}